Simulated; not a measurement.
{"formula": "Sr3Ru2O9", "space_group": "P-1", "property": "surface energy and band edges", "of": {"face": "(0 1 0)", "terminations": ["half a plane of O, with Ru2O2 at 0.57 Å, O at 0.76 Å, O at 0.85 Å, SrO2 at 1.45 Å, Sr at 1.64 Å, Sr at 1.91 Å, SrO2 at 2.10 Å, O at 2.70 Å, O at 2.80 Å, Ru2O2 at 2.99 Å, 4 O at 3.58 Å and SrO2 at 3.75 Å beneath it as cut", "half a plane of O, with SrO2 at 0.14 Å, Sr at 0.29 Å, 2 Ru at 0.90 Å, 2 O at 1.27 Å, 4 O at 1.72 Å, 2 Sr at 2.05 Å, 2 Sr at 2.20 Å, 4 O at 2.53 Å, 2 O at 2.99 Å, 2 Ru at 3.36 Å, Sr at 3.97 Å, SrO2 at 4.12 Å, 4 O at 4.28 Å and Ru2O2 at 4.88 Å beneath it as cut"]}, "method": {"name": "r²SCAN on a slab", "program": "dft"}, "notes": ["The cut leaves half of one plane on each side, and a face that ends in a whole plane can have very different values.", "The slab's two sides differ, so its energy and stress are their means, and any pair of numbers is in the order of the terminations.", "The slab is bare and stoichiometric. A learned potential (PET-OMat) chose its cut and starting positions, from which r²SCAN relaxed it, with its middle held.", "The remaining notes are on the crystal's structure and ground state.", "r²SCAN can choose the wrong magnetic order, or give one to a crystal that really has none."], "caution": "Some of these results are doubtful; see the notes after them.", "structure": {"cell": {"a": 6.968, "b": 8.129, "c": 14.151, "alpha": 80.18, "beta": 85.46, "gamma": 81.07}, "sites": [["Sr", "2i", 0.0987, 0.2679, 0.1967], ["Sr", "2i", 0.1106, 0.2461, 0.6912], ["Sr", "2i", 0.2526, 0.0171, 0.4409], ["Sr", "2i", 0.2593, 0.0337, 0.9435], ["Sr", "2i", 0.3869, 0.5115, 0.3785], ["Sr", "2i", 0.394, 0.5069, 0.8783], ["Ru", "2i", 0.1404, 0.6523, 0.5819], ["Ru", "2i", 0.1435, 0.658, 0.077], ["Ru", "2i", 0.3447, 0.8404, 0.1852], ["Ru", "2i", 0.3467, 0.8442, 0.6829], ["O", "2i", 0.0293, 0.7489, 0.4734], ["O", "2i", 0.039, 0.7675, 0.968], ["O", "2i", 0.0398, 0.4493, 0.3418], ["O", "2i", 0.0623, 0.8574, 0.1417], ["O", "2i", 0.0635, 0.8711, 0.6399], ["O", "2i", 0.0693, 0.4395, 0.8701], ["O", "2i", 0.2629, 0.8475, 0.3087], ["O", "2i", 0.2678, 0.883, 0.8003], ["O", "2i", 0.2752, 0.4487, 0.5518], ["O", "2i", 0.2829, 0.4582, 0.0574], ["O", "2i", 0.2902, 0.6059, 0.2041], ["O", "2i", 0.2978, 0.6114, 0.7087], ["O", "2i", 0.3571, 0.0477, 0.1194], ["O", "2i", 0.3768, 0.0406, 0.6058], ["O", "2i", 0.3807, 0.751, 0.5502], ["O", "2i", 0.3879, 0.223, 0.3004], ["O", "2i", 0.3933, 0.7693, 0.0487], ["O", "2i", 0.3954, 0.2254, 0.7927]], "relaxed_in": "r²SCAN", "starting_structure": "a calculated one from the Alexandria database", "slab": {"atoms": 168, "thickness_A": 23.8, "surface_cell": {"a": 6.97, "b": 14.15, "gamma": 85.5}}}, "values": {"mean_surface_energy_J_per_m2": null, "ionisation_energy_eV": null, "electron_affinity_eV": null}, "ground_state": {"method": "r²SCAN", "program": "dft", "energy_above_hull_meV_per_atom": 19, "magnetic_order": "ferrimagnetic"}, "notes_on_the_results": {"notes": ["More than 3.5 Å below the face, neighbouring atoms move 0.7 Å against each other as the slab relaxes, so it may no longer be a piece of this crystal. So its figures are unreliable, and none is given as a value.", "The cut breaks 19.3 Sr–O (2.49 to 3.12 Å) and 6.1 Ru–O (1.94 to 2.12 Å) bonds per nm², besides 1.0 Sr–O (3.16 Å) contacts, for the two new faces together.", "The remaining notes are on the crystal's structure and ground state.", "The crystal's relaxation began in space group R-3c with 28 atoms in the primitive cell, and didn't keep that symmetry.", "Its opposed Ru moments are equal, as in an antiferromagnet, and it counts as ferrimagnetic only because no symmetry relates their sites.", "Against the structure on which the magnetic orders were first compared, the lowest one's relaxation strains the crystal by up to 9.2% and shifts atoms by up to 0.59 Å.", "Without a U, the gap in r²SCAN of a compound with moments on an open d shell can be several times too narrow.", "The ground state leaves out spin–orbit coupling, which is strong on Ru, and can change or remove the moments, and with them the order and any gap."], "on_the_method": {"known_error": "None applies, since it gives no value."}}, "run_times": {"this_property": ["The learned potential PET-OMat, first guess at the structure, which DFT may not use (56 atoms): 29 s on 4 vCPUs (AMD EPYC).", "The learned potential PET-OMat, screening and relaxations of candidate slabs, 5 runs: from 9 s (at most 96 atoms) to 21 min (at most 200 atoms, 14 faces) on 16 vCPUs (AMD EPYC), summing to 30 min.", "r²SCAN relaxation in a fixed cell, 10 runs (spin-polarised, cell with vacuum): from 3.2 min (56 atoms, 12 k-points, 8 steps) to 26 min (168 atoms, 8 k-points, 10 steps) on 16 vCPUs (Intel Xeon), summing to 2.4 h.", "r²SCAN relaxation in a fixed cell (112 atoms, 30 k-points, spin-polarised, cell with vacuum, 10 steps): 20 min on 32 vCPUs (Intel Xeon).", "r²SCAN single point, 18 runs (spin-polarised): from 53 s (56 atoms, 36 k-points) to 29 min (168 atoms, 10 k-points, cell with vacuum) on 16 vCPUs, summing to 2.9 h.", "r²SCAN single point, 3 runs (spin-polarised, cell with vacuum): from 11 min (112 atoms, 56 k-points) to 29 min (168 atoms, 32 k-points) on 32 vCPUs (Intel Xeon), summing to 54 min.", "r²SCAN single point with band energies, 5 runs (spin-polarised): from 22 s (56 atoms, 12 k-points, bands at 1 k-point) to 25 min (168 atoms, 10 k-points, bands at 17 k-points, cell with vacuum) on 16 vCPUs (Intel Xeon), summing to 68 min.", "r²SCAN single point with band energies (112 atoms, 56 k-points, bands at 20 k-points, spin-polarised, cell with vacuum): 15 min on 32 vCPUs (Intel Xeon).", "HSE06 single point with band energies (56 atoms, 12 k-points, bands at 3 k-points, spin-polarised): 3.0 min on 32 vCPUs (AMD EPYC).", "HSE06 single point (112 atoms, 6 k-points, spin-polarised, cell with vacuum): 25 min on 32 vCPUs (Intel Xeon).", "Together these used 174 vCPU-hours.", "These runs were for 5 cuts of its faces together."]}}